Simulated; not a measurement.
{"formula": "AgGaGeS4", "space_group": "I-4", "property": "Raman spectrum", "method": {"name": "harmonic modes at Γ, from force constants, Born charges and Raman tensors by perturbation theory in r²SCAN, with Placzek's formula for a powder's areas at 532 nm and 300 K, off resonance", "program": "The DFT code, with our own scripts for the modes, their symmetries and their areas", "known_error": "In our tests on 40 insulators, half of 110 measured Raman lines were met within 1.4%, and nine in ten within 7%; the line of largest area was the one that is measured strongest in 8 of 10 crystals (whose spectra we took from memory), and no efficiency was set against a measured one."}, "notes": ["Strongest means of largest area. Widths aren't calculated, and a narrow line may stand taller.", "Only a few kinds of bond are examined in naming a mode's motion, so it may also stretch others.", "Stability away from Γ wasn't calculated.", "The remaining notes are on the crystal's structure and ground state.", "r²SCAN puts Cu's and Ag's filled d levels too high, so such a compound's gap is typically 0.6 to 1.1 eV too narrow, and can close."], "caution": "Some of these results are doubtful; see the notes after them.", "values": {"lines_allowed_by_symmetry": 13, "strongest_line_cm-1": 291, "strongest_line_percent_of_area": 47, "strongest_line_efficiency_1e-9_per_cm_per_sr": 1800, "total_efficiency_1e-9_per_cm_per_sr": 3900, "lines": [{"frequency_cm-1": 59, "symmetry": "E", "area_percent_of_strongest": 32, "kinetic_energy_and_motion": "Ag 54%, S 29%"}, {"frequency_cm-1": 70, "symmetry": "B", "area_percent_of_strongest": 2, "kinetic_energy_and_motion": "Ag 64%, Ga 21%"}, {"frequency_cm-1": 135, "symmetry": "E", "area_percent_of_strongest": 8, "kinetic_energy_and_motion": "Ga 43%, S 33%, Ge 20%"}, {"frequency_cm-1": 178, "symmetry": "B", "area_percent_of_strongest": 5, "kinetic_energy_and_motion": "S 59%, Ge 40%"}, {"frequency_cm-1": 199, "symmetry": "A", "area_percent_of_strongest": 8, "kinetic_energy_and_motion": "S 100%"}, {"frequency_cm-1": 200, "symmetry": "E", "area_percent_of_strongest": 23, "kinetic_energy_and_motion": "S 67%"}, {"frequency_cm-1": 201, "symmetry": "B", "area_percent_of_strongest": 10, "kinetic_energy_and_motion": "Ga 42%, S 38%"}, {"frequency_cm-1": 291, "symmetry": "A", "area_percent_of_strongest": 100, "kinetic_energy_and_motion": "S 100%"}, {"frequency_cm-1": 333, "symmetry": "E", "area_percent_of_strongest": 2, "kinetic_energy_and_motion": "S 64%, Ga 26%; stretches Ga–S"}, {"frequency_cm-1": 346, "symmetry": "B", "area_percent_of_strongest": 5, "kinetic_energy_and_motion": "S 79%"}, {"frequency_cm-1": 364, "symmetry": "B", "area_percent_of_strongest": 3, "kinetic_energy_and_motion": "S 82%; stretches Ga–S and Ge–S"}, {"frequency_cm-1": 370, "symmetry": "A", "area_percent_of_strongest": 12, "kinetic_energy_and_motion": "S 100%; stretches Ge–S and Ga–S"}, {"frequency_cm-1": 391, "symmetry": "E", "area_percent_of_strongest": 2, "kinetic_energy_and_motion": "S 72%, Ge 27%; stretches Ge–S"}], "optical_modes_by_where_symmetry_allows_them": {"Raman": "3A", "Raman and infrared": "5B + 5E"}, "mean_electronic_permittivity": 5.75}, "structure": {"cell": {"a": 5.737, "c": 9.675}, "sites": [["Ag", "2a", 0, 0, 0], ["Ga", "2b", 0, 0, 0.5], ["Ge", "2c", 0, 0.5, 0.25], ["S", "8g", 0.2187, 0.2435, 0.3646]], "relaxed_in": "r²SCAN", "starting_structure": "a calculated one from the Alexandria database"}, "ground_state": {"method": "r²SCAN", "program": "dft", "energy_above_hull_meV_per_atom": 0, "magnetic_order": "none"}, "notes_on_the_results": {"notes": ["In the vibration at 291 cm⁻¹, with the largest move of an atom taken as 0.1 Å, the first-order changes of length include +0.04 Å for Ge–S (2.23 Å long), +0.07 Å for Ga–S (2.29 Å long) and −0.08 Å for Ag–S (2.55 Å long).", "With a least direct gap of only 2.56 eV in r²SCAN, the Raman strengths are rough, and in our test a gap of 1.2 eV gave ZnO the wrong strongest line. They grow fast as a gap narrows, so any error in the gap shows in them, and a laser of 2.33 eV that is near the real gap, or above it, gives other strengths, by resonance.", "Polar modes are given at their transverse frequencies, with only the Raman area that is scattered within about 15 cm⁻¹ of those. Their longitudinal and oblique waves scatter at other frequencies, up to 411 cm⁻¹, and are left out of the lines, the total and the shares.", "The remaining notes are on the crystal's structure and ground state.", "Learned potentials relaxed some other structures of this formula and put them higher, and DFT didn't calculate them, so one may still be lower."]}, "run_times": {"this_property": ["r²SCAN DFPT Γ-point phonons, permittivity and Born charges with their ground state (7 atoms, 5×5×5 k-mesh, further k-points of its own for the field's response): 24 s on 16 vCPUs (AMD EPYC).", "r²SCAN DFPT Raman tensors and χ⁽²⁾ with their ground state (7 atoms, 4×4×4 k-mesh, 6×6×6 k-mesh for the density and further k-points of its own for the field's response): 88 s on 16 vCPUs (Intel Xeon).", "Together these used 30 vCPU-minutes."]}}